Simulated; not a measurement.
{"formula": "Tl4CePu3Se8", "space_group": "R-3m", "property": "a calculation that gave no result", "of": {"calculation": "an absorption spectrum", "settings": {"gap": "HSE06", "wavelength": 589, "thickness": 500}}, "method": {"name": "an absorption spectrum, for the crystal as relaxed in r²SCAN+rVV10", "program": "dft"}, "notes": ["The remaining notes are on the crystal's structure and ground state.", "r²SCAN leaves the 4f electron of trivalent Ce at the Fermi level, which can make an insulator a metal. A partly filled 4f shell has several states in r²SCAN, and a calculation can end in one that is up to 0.1 eV per atom above the lowest.", "A partly filled 5f shell has several states in r²SCAN, and a calculation can end in one that is up to 0.1 eV per atom above the lowest, with another gap and another ranking of the magnetic orders.", "Beside the open 4f shell of trivalent Ce, Eu or Yb, the gap in r²SCAN+rVV10 usually opens at the 4f levels, and was 4 to 8 times too narrow in our tests on five oxides.", "r²SCAN+rVV10 can choose the wrong magnetic order, or give one to a crystal that really has none."], "caution": "The crystal's structure or ground state is in some doubt; see the notes after the results.", "structure": {"cell": {"a": 8.554, "c": 22.824}, "sites": [["Tl", "3a", 0, 0, 0], ["Tl", "9e", 0.5, 0, 0], ["Ce", "3b", 0, 0, 0.5], ["Pu", "9d", 0.5, 0, 0.5], ["Se", "6c", 0, 0, 0.2357], ["Se", "18h", 0.1652, 0.8348, 0.0966]], "relaxed_in": "r²SCAN+rVV10", "starting_structure": "a calculated one from the Alexandria database"}, "ground_state": {"method": "r²SCAN+rVV10", "program": "dft", "energy_above_hull_meV_per_atom": 0, "magnetic_order": "antiferromagnetic"}, "notes_on_the_results": {"notes": ["It stopped with an error.", "The remaining notes are on the crystal's structure and ground state.", "The ground state's moments on plutonium are the spins alone, without the orbital moments that spin–orbit coupling brings. The real moments on plutonium, and their order, may be quite different, or they may vanish.", "The ground state's band edges weren't searched for again with spin–orbit coupling, so its gap with that may be too wide."]}, "run_times": {"this_calculation": ["r²SCAN+rVV10 single point with independent-particle optics, with its SCF unconverged (32 atoms, 49 k-points, 264 empty bands, spin-polarised): 13 min on 16 vCPUs (Intel Xeon).", "r²SCAN+rVV10 single point with independent-particle optics (32 atoms, 49 k-points, 1 k-point for the optics, 137 empty bands, spin-polarised): 12 min on 32 vCPUs (Intel Xeon).", "r²SCAN+rVV10 single point with independent-particle optics, stopped by an error (32 atoms, 49 k-points, 264 empty bands, spin-polarised): 18 min on 16 vCPUs (Intel Xeon).", "r²SCAN+rVV10 single point with independent-particle optics, stopped by an error (32 atoms, 49 k-points, 264 empty bands, spin-polarised): 24 min on 32 vCPUs (Intel Xeon).", "Together these used 28 vCPU-hours."]}}